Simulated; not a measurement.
{"formula": "FeSn2Te2F2", "space_group": "P-4m2", "property": "effective masses", "method": {"name": "r²SCAN without spin–orbit coupling or phonons, as the bare bands' conductivity masses, averaged over each edge's carriers at 300 K", "program": "The DFT code and BoltzTraP2 26.3.1", "known_error": "We have no test on magnets, whose masses depend strongly on the functional."}, "notes": ["A carrier's mass is the harmonic mean over directions.", "The distance to the next band is the least at one k-point, among the states within 0.1 eV of the edge.", "Spin–orbit coupling on its heavy atoms can change the masses markedly.", "The moments are held in their order, which a real crystal may have lost at 300 K. Another order, even of nearly the same energy, can halve or double a heavy mass.", "The remaining notes are on the crystal's structure and ground state.", "The ground state leaves out spin–orbit coupling, which may narrow or close its gap.", "r²SCAN can choose the wrong magnetic order, or give one to a crystal that really has none."], "caution": "Some of these results are doubtful; see the notes after them.", "values": {"electron_mass_mₑ": 0.72, "electron_masses_by_direction_mₑ": {"in the ab plane": 0.66, "along c": 0.89}, "electron_density_of_states_mass_mₑ": 0.77, "effective_density_of_conduction_states_at_300_K_per_cm3": 1.7e+19, "distance_to_the_next_conduction_band_of_its_spin_eV": 0.0, "hole_mass_mₑ": 3.0, "hole_masses_by_direction_mₑ": {"in the ab plane": 2.4, "along c": 6.0}, "hole_density_of_states_mass_mₑ": 7.3, "effective_density_of_valence_states_at_300_K_per_cm3": 5e+20, "distance_to_the_next_valence_band_of_its_spin_eV": 0.68}, "structure": {"cell": {"a": 4.154, "c": 9.241}, "sites": [["Fe", "1a", 0, 0, 0], ["Sn", "2g", 0, 0.5, 0.346], ["Te", "2g", 0, 0.5, 0.8274], ["F", "1c", 0.5, 0.5, 0.5], ["F", "1d", 0, 0, 0.5]], "relaxed_in": "r²SCAN", "starting_structure": "a calculated one from the Open Quantum Materials Database"}, "ground_state": {"method": "r²SCAN", "program": "dft", "energy_above_hull_meV_per_atom": 217, "magnetic_order": "antiferromagnetic"}, "notes_on_the_results": {"notes": ["The gap of these bands, 0.12 eV, is well under HSE06's, 0.93, but HSE06 can overstate the gaps of such compounds, so either may be the nearer.", "The real crystal may be a metal, without these band edges.", "The magnetic cell is twice as large as the crystal's primitive cell. That folds the bands, so the next band can be the same one, brought from another wavevector.", "The remaining notes are on the crystal's structure and ground state.", "Without a U, the gap in r²SCAN of a compound with moments on an open d shell can be several times too narrow."]}, "run_times": {"this_property": ["r²SCAN single point with band energies, 6 runs (14 atoms, 147 k-points, spin-polarised): from 15 s (bands at 20 k-points) to 85 s (bands at 229 k-points) on 16 vCPUs (AMD EPYC), summing to 5.2 min.", "r²SCAN single point with band energies (14 atoms, 147 k-points, bands at 1 k-point, spin-polarised): 27 s on 4 vCPUs (AMD EPYC).", "BoltzTraP2, band interpolation and Boltzmann transport (14 atoms, 8 bands, 376 irreducible k-points): 8 s on 4 vCPUs (AMD EPYC).", "Together these used 86 vCPU-minutes."]}}